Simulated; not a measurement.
{"formula": "CaMg2Au2", "space_group": "I4/mmm", "property": "Bader charges", "method": {"name": "r²SCAN, with Bader's analysis of the density", "program": "our DFT code", "known_error": "In our tests on over 100 crystals, our DFT code's and VASP's mean charges of an element differed by 0.01 e in the median, and by about 0.3 e at most, in perchlorates, where our DFT code's match a calculation with all the electrons."}, "notes": ["A Bader charge is not an oxidation state: in a salt it's usually smaller, and in an alloy it also counts how the atoms share the space.", "Our own script averages the atoms' charges, and gives any maximum of the density on a bond between two like atoms of a non-metal or metalloid to those atoms.", "Electrons between the atoms, as in an electride, count as an atom's unless the density has a maximum there.", "The values leave out spin–orbit coupling."], "values": {"mean_charges_e": {"Ca": 1.46, "Mg": 1.48, "Au": -2.21}, "mean_basin_volumes_Å3": {"Ca": 15.2, "Mg": 7.2, "Au": 40.8}}, "structure": {"cell": {"a": 4.245, "c": 12.343}, "sites": [["Ca", "2a", 0, 0, 0], ["Mg", "4d", 0, 0.5, 0.25], ["Au", "4e", 0, 0, 0.3891]], "relaxed_in": "r²SCAN", "starting_structure": "a calculated one from the Open Quantum Materials Database"}, "ground_state": {"method": "r²SCAN", "program": "our DFT code", "energy_above_hull_meV_per_atom": 13, "magnetic_order": "none"}, "run_times": {"this_property": ["Our DFT code, r²SCAN single point with Bader charges (5 atoms, 800 k-points): 13 s on 4 vCPUs (AMD EPYC)."]}}